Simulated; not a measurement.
{"formula": "TaNi3", "space_group": "I4/mmm", "property": "electron–phonon coupling and superconductivity", "method": {"name": "Harmonic phonons and their coupling to the electrons by linear response in r²SCAN, without spin–orbit coupling, and then the isotropic Eliashberg equations, with an assumed μ* of 0.13, the conventional value (arXiv:cond-mat/9604124), which we take at the phonons' root mean square energy", "program": "dft", "known_error": "In our tests on 39 superconductors it gave 0.3 to 5.5 times the measured transition temperature, and typically 1.3 times, on 20 its λ was typically 1.5 times the value inferred from experiment, and a few metals that hardly superconduct, or don't, got transitions of up to 12 K."}, "notes": ["The mesh of phonons stands for a supercell 13 Å wide. The electrons' smearing of 0.4 eV, with which the phonons were calculated, can hide a weak charge-density wave. For the sums over the Fermi surface, the phonons and their coupling were interpolated onto a much denser mesh.", "Spin–orbit coupling is left out, which may matter with Ta.", "A transition temperature of zero means that none was found down to 0.1 K."], "structure": {"cell": {"a": 3.599, "c": 7.416}, "sites": [["Ta", "2a", 0, 0, 0], ["Ni", "2b", 0, 0, 0.5], ["Ni", "4d", 0, 0.5, 0.25]], "relaxed_in": "r²SCAN", "starting_structure": "a measured one from the Crystallography Open Database"}, "values": {"electron_phonon_coupling_lambda": 0.16, "lambda_by_the_element_that_moves": {"Ta": 0.05, "Ni": 0.1}, "three_lowest_branches_share_of_lambda_percent": 37, "most_strongly_coupled_share_of_the_zone_that_gives_half_of_lambda_percent": 42, "superconducting_temperature_K": 0.0, "superconducting_temperature_at_other_mu_star_K": {"0.10": 0, "0.16": 0}, "superconducting_temperature_anisotropic_K": 0.0, "sommerfeld_coefficient_with_phonon_enhancement_mJ_per_K2_per_mol_of_formula_units": 4.0, "states_of_both_spins_at_fermi_level_per_eV_per_atom": 0.37, "plasma_energy_eV": 4.3, "root_mean_square_fermi_speed_1e6_m_per_s": 0.49, "coupling_weighted_logarithmic_mean_phonon_energy_meV": 20, "coupling_weighted_root_mean_square_phonon_energy_meV": 22, "lambda_times_mean_square_phonon_energy_meV2": 79, "phonon_energy_below_which_half_of_lambda_lies_meV": 22, "highest_phonon_energy_meV": 34}, "ground_state": {"method": "r²SCAN", "program": "dft", "energy_above_hull_meV_per_atom": 0, "magnetic_order": "none"}, "notes_on_the_results": {"notes": ["With an eighth of the points on the mesh for the Fermi surface, λ comes out within 1%. The full mesh's density of states is within 3% of the converged one. The phonons' own mesh wasn't refined. At q = (0.5, 0, 0.5) in the reciprocal axes of the cell that is given, where a distortion would double the primitive cell, the phonons are merely interpolated, so an instability there could be missed."]}, "run_times": {"this_property": ["r²SCAN single point (4 atoms, 200 k-points): 3 s on 4 vCPUs (AMD EPYC 9R45).", "r²SCAN relaxation, 2 runs (4 atoms, 4 steps): 6 s (864 k-points) and 18 s (4,500 k-points) on 4 vCPUs.", "r²SCAN DFPT electron–phonon coupling with its ground state, Boltzmann resistivity and Eliashberg equations (4 atoms, 864 k-points, 32-point q-mesh, 16,384-point fine k- and q-mesh): 37 min on 60 vCPUs (Intel Xeon).", "Together these used 37 vCPU-hours."]}}